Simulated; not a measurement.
{"formula": "LuIr", "space_group": "Pm-3m", "property": "plasma frequency and Fermi velocity", "method": {"name": "r²SCAN", "program": "The DFT code and BoltzTraP2 26.3.1", "known_error": "In our tests on 28 metals, its plasma frequencies missed the measured ones by 13% in the median and were mostly too high, most of all in the magnets Fe and FeSn, at 1.7 and 2.6 times the measured."}, "notes": ["BoltzTraP2 interpolated the bands from 3311 irreducible k-points. The sums over the Fermi surface are at 300 K, without spin–orbit coupling. The plasma frequency is Drude's, unscreened. All electrons are taken to have one mean free path λ, which isn't calculated. Correlations that make electrons heavier are left out."], "structure": {"cell": {"a": 3.335}, "sites": [["Lu", "1a", 0, 0, 0], ["Ir", "1b", 0.5, 0.5, 0.5]], "relaxed_in": "r²SCAN", "starting_structure": "a measured one from the Crystallography Open Database"}, "values": {"plasma_frequency_eV": 3.91, "rms_fermi_velocity_1e5_m_per_s": 5.59, "resistivity_times_mean_free_path_1e-16_ohm_m2": 20.0}, "ground_state": {"method": "r²SCAN", "program": "dft", "energy_above_hull_meV_per_atom": 0, "magnetic_order": "none"}, "notes_on_the_results": {"notes": ["On their own k-mesh, these sums have 0.35 states per eV and atom at the Fermi level."]}, "run_times": {"this_property": ["r²SCAN single point with band energies, 12 runs (2 atoms, 1,372 k-points): from 5 s (bands at 85 k-points) to 10 s (bands at 1,104 k-points) on 4 vCPUs (AMD EPYC), summing to 96 s.", "BoltzTraP2, band interpolation and Boltzmann transport, 4 runs (2 atoms, 4 bands): from 9 s (85 irreducible k-points) to 33 s (1,240 irreducible k-points) on 4 vCPUs (AMD EPYC), summing to 63 s.", "BoltzTraP2, band interpolation and Boltzmann transport (2 atoms, 4 bands, 3,311 irreducible k-points): 1.8 min on 32 vCPUs (AMD EPYC).", "Together these used 69 vCPU-minutes."]}}